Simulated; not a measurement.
{"material": "amorphous Mg₀.₇Si₀.₃O₀.₉₅N₀.₂₄ on GaN", "family": "amorphous insulators on GaN and silicon carbide", "design": {"channel": "GaN", "host": "Mg", "guest": "Si", "share": 0.3, "nitrogen": 0.2}, "what": "one cell of amorphous Mg₀.₇Si₀.₃O₀.₉₅N₀.₂₄", "formula": "Mg42N14O57Si18", "method": "Quenched from the melt with the learned potential PET-MAD, which also gave the vibrations, and relaxed with its cell in r²SCAN (our DFT code). The gap with vibrations is from one snapshot, so its difference from the gap at rest is noisy. A gap is at Γ. It passes over one filled level for every 20 anions, and up to as many empty ones that are spread over fewer than ten atoms. The optical permittivity is from r²SCAN in VASP.", "check_against_measurements": {"summary": "Barriers for holes were compared with 18 photoemission values from three groups, mostly of simple oxides on GaN. A change of insulator within one group's values was 0.63 eV off, against 1.03 eV for predicting no change, but among the metal oxides alone it was hardly better than predicting no change. Barriers for electrons failed the same check (1.6 eV off, no better than no change), and oxynitrides, the interface's own dipole and the other properties are unchecked.", "properties": {"barrier for holes": {"bar": "missed, with an error in a change of 0.63 eV, where 0.5 was allowed and predicting no change gives 1.03", "least_change_taken_as_resolved": "0.65 eV"}}, "failed": {"barrier for electrons": "an error in a change of 1.63 eV, against a bar of 0.50 and 1.60 for predicting no change"}}, "known_limit": "Against 12 measured cases on GaN and SiC, ten of this method's conduction edges were within about 0.8 eV, as often high as low. MgO's was about 3 eV too low, and that of an oxide of Al and Ti 1.5 eV too high. So a change in the barrier for electrons between insulators was no better than predicting none.", "caveats": ["By our own rule, a cell is partly crystallised if its cations' strongest Bragg peak is over half a perfect crystal's. Glassy ones have 0.15 to 0.4 of it, and some lie between.", "The hybrid's gaps of these glasses can miss those of real films by about 2 eV either way. Silica's is 9.9 eV against a measured 8.9 (Afanas'ev and Stesmans, 2000), and MgO's barriers on GaN are 2.3 eV for holes and 0.1 for electrons, against a measured 1.2 and 2.8 (Supardan and colleagues, 2019)."], "quench_ps": 13.8, "partly_crystallised": false, "density_g_cm3": 2.768, "optical_permittivity_zz": 2.88, "gap_ev": {"r2scan": 3.306, "hse06": 4.183, "dielectric_dependent_pbe0": 5.751, "dielectric_dependent_pbe0_with_vibrations": 5.341}, "cations": {"Mg": {"anions_around": 4.548, "median_bond_angstrom": 2.043}, "Si": {"anions_around": 3.944, "median_bond_angstrom": 1.655}}, "largest_force_left_ev_angstrom": 0.033, "structure_from_learned_potential": {"lattice_angstrom": [[11.682, 0.0, 0.0], [0.0, 11.682, 0.0], [0.0, 0.0, 11.682]], "sites_fractional": [["Mg", 0.3862, 0.6228, 0.8713], ["Mg", 0.5397, 0.6973, 0.3828], ["Mg", 0.6723, 0.6076, 0.7783], ["O", 0.2065, 0.8311, 0.9947], ["O", 0.5213, 0.5838, 0.5017], ["Mg", 0.9552, 0.921, 0.781], ["Mg", 0.5405, 0.2126, 0.9339], ["Mg", 0.0663, 0.7132, 0.4799], ["Si", 0.2088, 0.0677, 0.3631], ["O", 0.4298, 0.6891, 0.255], ["O", 0.725, 0.183, 0.1986], ["Mg", 0.9035, 0.8929, 0.3086], ["O", 0.4793, 0.3, 0.4414], ["N", 0.6599, 0.4109, 0.3675], ["O", 0.5171, 0.5702, 0.7656], ["N", 0.6358, 0.4817, 0.1294], ["N", 0.2521, 0.198, 0.3902], ["O", 0.2267, 0.4888, 0.1118], ["Mg", 0.5242, 0.405, 0.7445], ["Si", 0.701, 0.5061, 0.2592], ["Mg", 0.7763, 0.7261, 0.9507], ["O", 0.2968, 0.4827, 0.335], ["Si", 0.7353, 0.7496, 0.2189], ["O", 0.8507, 0.0495, 0.3463], ["O", 0.0329, 0.9969, 0.6447], ["Mg", 0.5609, 0.2276, 0.2175], ["Si", 0.6931, 0.4455, 0.9974], ["O", 0.8531, 0.452, 0.5101], ["O", 0.4592, 0.7721, 0.9079], ["Si", 0.0044, 0.2999, 0.7255], ["O", 0.9271, 0.7998, 0.9868], ["Si", 0.5528, 0.8362, 0.8238], ["O", 0.4297, 0.3857, 0.1692], ["Mg", 0.0062, 0.4639, 0.5753], ["Si", 0.8918, 0.6727, 0.6841], ["Si", 0.9805, 0.7595, 0.1092], ["Mg", 0.9004, 0.4659, 0.8933], ["Mg", 0.2226, 0.5085, 0.7386], ["O", 0.3048, 0.653, 0.7082], ["O", 0.8065, 0.3684, 0.0025], ["Mg", 0.172, 0.2712, 0.5372], ["Mg", 0.1835, 0.9361, 0.1327], ["O", 0.7041, 0.0399, 0.7134], ["O", 0.7326, 0.8775, 0.2768], ["Si", 0.8531, 0.1444, 0.2407], ["Mg", 0.3721, 0.9062, 0.9758], ["O", 0.0958, 0.608, 0.3575], ["O", 0.4359, 0.572, 0.0385], ["O", 0.8844, 0.7274, 0.212], ["Mg", 0.2618, 0.3514, 0.2121], ["Mg", 0.7244, 0.8719, 0.6573], ["Mg", 0.7021, 0.5395, 0.5073], ["O", 0.4594, 0.1939, 0.7746], ["Mg", 0.4214, 0.1458, 0.43], ["Si", 0.6176, 0.3127, 0.4708], ["Mg", 0.1215, 0.2836, 0.9507], ["N", 0.563, 0.388, 0.947], ["Mg", 0.4561, 0.6586, 0.6377], ["O", 0.9201, 0.6258, 0.8145], ["O", 0.1007, 0.8091, 0.7945], ["Mg", 0.9859, 0.555, 0.2298], ["O", 0.5172, 0.0835, 0.3057], ["O", 0.6786, 0.184, 0.4633], ["Mg", 0.5098, 0.7167, 0.0992], ["N", 0.9311, 0.1305, 0.12], ["O", 0.1558, 0.4393, 0.5014], ["Mg", 0.143, 0.0873, 0.7531], ["O", 0.7398, 0.5547, 0.9217], ["Mg", 0.4104, 0.0406, 0.1782], ["Mg", 0.7994, 0.2101, 0.0333], ["O", 0.9967, 0.631, 0.6031], ["Mg", 0.4149, 0.0264, 0.7341], ["Mg", 0.2402, 0.8044, 0.6909], ["O", 0.3535, 0.3928, 0.7271], ["O", 0.0471, 0.2095, 0.821], ["O", 0.1935, 0.5791, 0.9022], ["Si", 0.1342, 0.5308, 0.0221], ["O", 0.8257, 0.9787, 0.8914], ["N", 0.5766, 0.9648, 0.8938], ["O", 0.0899, 0.039, 0.4369], ["O", 0.4594, 0.8361, 0.4484], ["Mg", 0.0531, 0.6917, 0.8966], ["O", 0.4759, 0.1698, 0.0814], ["N", 0.6342, 0.3417, 0.615], ["O", 0.8392, 0.4802, 0.241], ["O", 0.2929, 0.0291, 0.0536], ["O", 0.8758, 0.8112, 0.6864], ["O", 0.2541, 0.1917, 0.6694], ["Si", 0.0651, 0.9287, 0.5286], ["Mg", 0.6136, 0.9195, 0.0691], ["O", 0.973, 0.8534, 0.4552], ["N", 0.2763, 0.9528, 0.7984], ["Si", 0.503, 0.4504, 0.0689], ["Mg", 0.9456, 0.9877, 0.0182], ["Mg", 0.9473, 0.1458, 0.4636], ["O", 0.6547, 0.9238, 0.5122], ["O", 0.2759, 0.2544, 0.8892], ["O", 0.1691, 0.838, 0.5432], ["Si", 0.1608, 0.4851, 0.372], ["Mg", 0.8073, 0.3373, 0.6232], ["O", 0.0454, 0.429, 0.9831], ["O", 0.067, 0.9942, 0.9], ["O", 0.0237, 0.8831, 0.164], ["O", 0.9237, 0.2423, 0.3189], ["O", 0.6778, 0.7717, 0.8162], ["Si", 0.1697, 0.9005, 0.8797], ["N", 0.6791, 0.7604, 0.0872], ["Si", 0.7033, 0.0349, 0.8535], ["Si", 0.3321, 0.2608, 0.7629], ["O", 0.883, 0.359, 0.7665], ["Mg", 0.3138, 0.1848, 0.0328], ["Mg", 0.8441, 0.3761, 0.3681], ["O", 0.462, 0.8852, 0.1316], ["N", 0.9886, 0.2578, 0.5866], ["Mg", 0.615, 0.152, 0.6252], ["O", 0.0921, 0.4108, 0.7209], ["N", 0.5084, 0.844, 0.6813], ["Mg", 0.4456, 0.4604, 0.4155], ["O", 0.0904, 0.4063, 0.2792], ["Mg", 0.3437, 0.5674, 0.1912], ["Mg", 0.3856, 0.8452, 0.2945], ["Mg", 0.04, 0.2632, 0.1919], ["N", 0.6882, 0.6439, 0.3105], ["N", 0.2658, 0.9672, 0.2855], ["Mg", 0.6722, 0.0239, 0.3696], ["N", 0.0489, 0.6362, 0.0817], ["O", 0.6956, 0.1587, 0.916], ["O", 0.1808, 0.2495, 0.1078], ["O", 0.7651, 0.6254, 0.6426], ["O", 0.4717, 0.0448, 0.5687], ["Si", 0.5207, 0.9102, 0.5497]]}, "structure_after_r2scan": {"lattice_angstrom": [[11.622, 0.175, -0.055], [0.175, 11.985, -0.031], [-0.055, -0.031, 11.346]], "sites_fractional": [["Mg", 0.3785, 0.6246, 0.8672], ["Mg", 0.5381, 0.6948, 0.3781], ["Mg", 0.6655, 0.609, 0.7727], ["O", 0.2128, 0.8333, 0.9982], ["O", 0.5218, 0.5778, 0.4912], ["Mg", 0.9527, 0.9198, 0.7828], ["Mg", 0.5322, 0.2192, 0.9411], ["Mg", 0.066, 0.7178, 0.4833], ["Si", 0.2077, 0.0691, 0.3644], ["O", 0.4264, 0.6896, 0.2489], ["O", 0.7231, 0.1867, 0.1978], ["Mg", 0.9002, 0.8953, 0.3036], ["O", 0.4927, 0.292, 0.4158], ["N", 0.668, 0.4123, 0.3676], ["O", 0.5113, 0.5703, 0.7612], ["N", 0.6391, 0.4875, 0.1269], ["N", 0.2492, 0.197, 0.3883], ["O", 0.2279, 0.4851, 0.1103], ["Mg", 0.5226, 0.4094, 0.7441], ["Si", 0.708, 0.507, 0.2583], ["Mg", 0.7831, 0.7168, 0.9451], ["O", 0.2968, 0.4828, 0.3407], ["Si", 0.7391, 0.7429, 0.2179], ["O", 0.8473, 0.0483, 0.3462], ["O", 0.0239, 0.9985, 0.643], ["Mg", 0.5582, 0.2252, 0.2298], ["Si", 0.6926, 0.442, 0.9935], ["O", 0.8535, 0.4532, 0.5164], ["O", 0.4572, 0.7691, 0.9086], ["Si", 0.0063, 0.2995, 0.7299], ["O", 0.9281, 0.7992, 0.9842], ["Si", 0.5509, 0.834, 0.8268], ["O", 0.4375, 0.4031, 0.1847], ["Mg", 0.0037, 0.4677, 0.586], ["Si", 0.8876, 0.6765, 0.6836], ["Si", 0.9843, 0.7615, 0.1099], ["Mg", 0.8984, 0.4682, 0.8945], ["Mg", 0.2248, 0.5034, 0.7162], ["O", 0.2987, 0.6512, 0.6955], ["O", 0.8062, 0.3637, 0.0009], ["Mg", 0.1678, 0.2708, 0.5357], ["Mg", 0.1823, 0.9404, 0.133], ["O", 0.6928, 0.0345, 0.7161], ["O", 0.7299, 0.8767, 0.2623], ["Si", 0.8514, 0.1454, 0.2427], ["Mg", 0.378, 0.9093, 0.9765], ["O", 0.0982, 0.6077, 0.3638], ["O", 0.4318, 0.572, 0.035], ["O", 0.8899, 0.7279, 0.2157], ["Mg", 0.2639, 0.3548, 0.2141], ["Mg", 0.7203, 0.8707, 0.6595], ["Mg", 0.7054, 0.5456, 0.4984], ["O", 0.4617, 0.1873, 0.7704], ["Mg", 0.4208, 0.1456, 0.4293], ["Si", 0.6256, 0.3105, 0.4682], ["Mg", 0.1272, 0.3017, 0.9475], ["N", 0.5602, 0.3882, 0.9475], ["Mg", 0.4507, 0.653, 0.6261], ["O", 0.9146, 0.6303, 0.8186], ["O", 0.1038, 0.8105, 0.7928], ["Mg", 0.9901, 0.5592, 0.2308], ["O", 0.5218, 0.0785, 0.3081], ["O", 0.6898, 0.1837, 0.4683], ["Mg", 0.5081, 0.7147, 0.0896], ["N", 0.9329, 0.1291, 0.1219], ["O", 0.1597, 0.4434, 0.517], ["Mg", 0.1386, 0.0866, 0.7549], ["O", 0.7375, 0.5459, 0.913], ["Mg", 0.4134, 0.0405, 0.1801], ["Mg", 0.7993, 0.2084, 0.0284], ["O", 0.9957, 0.6323, 0.6048], ["Mg", 0.4115, 0.0242, 0.7311], ["Mg", 0.2463, 0.8068, 0.6882], ["O", 0.3551, 0.3848, 0.7155], ["O", 0.0494, 0.2111, 0.8293], ["O", 0.1956, 0.5798, 0.8969], ["Si", 0.1363, 0.5353, 0.0196], ["O", 0.8212, 0.979, 0.897], ["N", 0.5746, 0.9566, 0.9041], ["O", 0.0876, 0.0396, 0.4355], ["O", 0.4581, 0.8314, 0.4464], ["Mg", 0.0558, 0.6936, 0.8912], ["O", 0.4639, 0.1808, 0.0917], ["N", 0.6304, 0.3386, 0.6168], ["O", 0.8471, 0.4823, 0.2391], ["O", 0.293, 0.0291, 0.0537], ["O", 0.8743, 0.8117, 0.6868], ["O", 0.2527, 0.1879, 0.6691], ["Si", 0.0628, 0.9307, 0.5254], ["Mg", 0.6259, 0.907, 0.0879], ["O", 0.9713, 0.8563, 0.4526], ["N", 0.2744, 0.9533, 0.7966], ["Si", 0.5044, 0.4564, 0.0719], ["Mg", 0.9438, 0.9882, 0.0219], ["Mg", 0.9397, 0.1422, 0.4736], ["O", 0.6528, 0.9174, 0.5083], ["O", 0.2841, 0.2611, 0.8903], ["O", 0.1692, 0.8417, 0.5403], ["Si", 0.1628, 0.4862, 0.3823], ["Mg", 0.8059, 0.337, 0.6243], ["O", 0.0435, 0.4408, 0.9842], ["O", 0.065, 0.9913, 0.9023], ["O", 0.0232, 0.8833, 0.1655], ["O", 0.9224, 0.238, 0.3252], ["O", 0.6761, 0.7679, 0.8145], ["Si", 0.1709, 0.9002, 0.8802], ["N", 0.6809, 0.7449, 0.0833], ["Si", 0.6941, 0.0303, 0.8603], ["Si", 0.3347, 0.2581, 0.7582], ["O", 0.884, 0.3612, 0.7686], ["Mg", 0.3053, 0.1803, 0.034], ["Mg", 0.8586, 0.3798, 0.3693], ["O", 0.4666, 0.8851, 0.1353], ["N", 0.9909, 0.2583, 0.5879], ["Mg", 0.6087, 0.1587, 0.6375], ["O", 0.0935, 0.4066, 0.7325], ["N", 0.5035, 0.8459, 0.6816], ["Mg", 0.4634, 0.4545, 0.3858], ["O", 0.0889, 0.4066, 0.2919], ["Mg", 0.3376, 0.5709, 0.1916], ["Mg", 0.3856, 0.8447, 0.2895], ["Mg", 0.0415, 0.2589, 0.1991], ["N", 0.6952, 0.6425, 0.3156], ["N", 0.2682, 0.9694, 0.2879], ["Mg", 0.6737, 0.0243, 0.3745], ["N", 0.0578, 0.6422, 0.0843], ["O", 0.684, 0.1535, 0.92], ["O", 0.1789, 0.2566, 0.1089], ["O", 0.7622, 0.6326, 0.6371], ["O", 0.4683, 0.0411, 0.5639], ["Si", 0.5184, 0.9085, 0.5467]]}, "run_times": ["r²SCAN and HSE06 on the channel's crystal in our DFT code (4 atoms): 11 s on 16 vCPUs (Intel Xeon).", "melt, quench and vibrations of the glass with PET-MAD, 6 runs (131 atoms): 1,173 to 3,138 s each on 4 vCPUs (AMD EPYC, Intel Xeon).", "r²SCAN relaxation of the glass in our DFT code, 6 runs (131 atoms): 105 to 505 s each on 16 vCPUs (AMD EPYC, Intel Xeon).", "levels of the glass in our DFT code, once with HSE06 and twice with dielectric-dependent PBE0, 6 runs (131 atoms): 278 to 562 s each on 16 vCPUs (AMD EPYC, Intel Xeon).", "melt and quench of the insulator on the channel with PET-MAD, 10 runs (314 atoms): 866 to 1,285 s each on 16 vCPUs (AMD EPYC, Intel Xeon).", "r²SCAN relaxation of the stack in our DFT code, 10 runs (404 atoms): 358 to 999 s each on 16 vCPUs (AMD EPYC, Intel Xeon)."]}